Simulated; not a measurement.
{"formula": "NaCuZn2Cl6", "space_group": "C2/c", "property": "spin–orbit splittings at the band edges", "method": {"name": "r²SCAN with spin–orbit coupling", "program": "dft", "known_error": "In our tests on 11 semiconductors with no atom heavier than tellurium, r²SCAN's split-off energies were typically 5% under the measured ones (in Carrier and Wei, arXiv:cond-mat/0403409), while its gaps are usually too narrow, and its spin splittings have had only one test against measurement (Sakano et al., arXiv:1205.3005)."}, "notes": ["The bands, and so the gap, were made self-consistent with spin–orbit coupling, with no atom moved.", "The crystal has an inversion, which with time reversal keeps every level twofold, so no band's spins are split.", "The remaining notes are on the crystal's structure and ground state.", "r²SCAN binds monovalent Cu in halides too weakly against divalent Cu and the metal, by 0.3 to 0.5 eV for each Cu atom in our tests against measurement. So it makes the real CuCl, CuBr and CuI unstable, and halides with less Cu too stable.", "r²SCAN+rVV10 puts Cu's and Ag's filled d levels too high, so such a compound's gap is typically 1 to 2 eV too narrow, and can close."], "structure": {"cell": {"a": 12.627, "b": 11.615, "c": 6.708, "beta": 109.09}, "sites": [["Na", "4e", 0, 0.1119, 0.25], ["Cu", "4e", 0, 0.7782, 0.25], ["Zn", "8f", 0.1886, 0.4218, 0.2252], ["Cl", "8f", 0.1225, 0.2517, 0.0711], ["Cl", "8f", 0.1222, 0.0745, 0.6562], ["Cl", "8f", 0.1268, 0.4231, 0.5127]], "relaxed_in": "r²SCAN+rVV10", "starting_structure": "a calculated one from the Alexandria database"}, "values": {"r²SCAN_gap_without_the_coupling_eV": 2.26, "r²SCAN_gap_with_the_coupling_eV": 2.24, "valence_top_at": "Γ", "conduction_bottom_at": "Γ", "valence_spin_splitting_meV": 0, "valence_spin_splitting_coefficient_α_eV_Å": 0, "conduction_spin_splitting_meV": 0, "conduction_spin_splitting_coefficient_α_eV_Å": 0}, "ground_state": {"method": "r²SCAN+rVV10", "program": "dft", "energy_above_hull_meV_per_atom": 38, "magnetic_order": "none"}, "notes_on_the_results": {"notes": ["Without the coupling, neither edge is a threefold level that lies clear of the other bands, so no split-off energy is given."]}, "run_times": {"this_property": ["r²SCAN single point (20 atoms, 24 k-points): 28 s on 4 vCPUs (Intel Xeon).", "r²SCAN single point (20 atoms, 90 k-points): 21 s on 16 vCPUs (Intel Xeon).", "r²SCAN single point with band energies (20 atoms, 24 k-points, bands at 67 k-points): 23 s on 16 vCPUs (Intel Xeon).", "r²SCAN single point with band energies (20 atoms, 24 k-points, bands at 13 k-points): 15 s on 4 vCPUs (Intel Xeon).", "r²SCAN+SOC single point with band energies (20 atoms, 24 k-points, with a search for the band edges over many further k-points): 24 s on 16 vCPUs (Intel Xeon).", "Together these used 21 vCPU-minutes."]}}